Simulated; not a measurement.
{"material": "amorphous Sc₀.₆Hf₀.₄O₁.₇ on GaN", "family": "amorphous insulators on GaN and silicon carbide", "design": {"channel": "GaN", "host": "Sc", "guest": "Hf", "share": 0.4, "nitrogen": 0}, "what": "one cell of amorphous Sc₀.₆Hf₀.₄O₁.₇", "formula": "Hf16Sc24O68", "method": "Quenched from the melt with the learned potential PET-MAD, which also gave the vibrations, and relaxed with its cell in r²SCAN (our DFT code). The gap with vibrations is from one snapshot, so its difference from the gap at rest is noisy. A gap is at Γ. It passes over one filled level for every 20 anions, and up to as many empty ones that are spread over fewer than ten atoms. The optical permittivity is from r²SCAN in VASP.", "check_against_measurements": {"summary": "Barriers for holes were compared with 18 photoemission values from three groups, mostly of simple oxides on GaN. A change of insulator within one group's values was 0.63 eV off, against 1.03 eV for predicting no change, but among the metal oxides alone it was hardly better than predicting no change. Barriers for electrons failed the same check (1.6 eV off, no better than no change), and oxynitrides, the interface's own dipole and the other properties are unchecked.", "properties": {"barrier for holes": {"bar": "missed, with an error in a change of 0.63 eV, where 0.5 was allowed and predicting no change gives 1.03", "least_change_taken_as_resolved": "0.65 eV"}}, "failed": {"barrier for electrons": "an error in a change of 1.63 eV, against a bar of 0.50 and 1.60 for predicting no change"}}, "caveats": ["The hybrid's gaps of these glasses can miss those of real films by about 2 eV either way. Silica's is 9.9 eV against a measured 8.9 (Afanas'ev and Stesmans, 2000), and MgO's barriers on GaN are 2.3 eV for holes and 0.1 for electrons, against a measured 1.2 and 2.8 (Supardan and colleagues, 2019)."], "caution": "Some of these results are doubtful; see the notes after them.", "quench_ps": 14.4, "partly_crystallised": false, "density_g_cm3": 6.219, "optical_permittivity_zz": 4.231, "gap_ev": {"r2scan": 4.501, "hse06": 5.638, "dielectric_dependent_pbe0": 6.267, "dielectric_dependent_pbe0_with_vibrations": 6.023}, "cations": {"Hf": {"anions_around": 6.375, "median_bond_angstrom": 2.094}, "Sc": {"anions_around": 6.333, "median_bond_angstrom": 2.136}}, "largest_force_left_ev_angstrom": 0.021, "structure_from_learned_potential": {"lattice_angstrom": [[11.031, 0.0, 0.0], [0.0, 11.031, 0.0], [0.0, 0.0, 11.031]], "sites_fractional": [["Hf", 0.3393, 0.5209, 0.6402], ["O", 0.9964, 0.042, 0.6052], ["O", 0.9897, 0.8832, 0.8061], ["Hf", 0.1351, 0.9835, 0.7171], ["Sc", 0.1668, 0.607, 0.076], ["O", 0.9554, 0.3309, 0.6089], ["O", 0.5818, 0.9942, 0.5282], ["Sc", 0.8756, 0.536, 0.1751], ["O", 0.5502, 0.1651, 0.3643], ["O", 0.3194, 0.3668, 0.7287], ["O", 0.6895, 0.5183, 0.2283], ["O", 0.4851, 0.4705, 0.4594], ["O", 0.5067, 0.2649, 0.1563], ["O", 0.1958, 0.5733, 0.7245], ["Sc", 0.7154, 0.0717, 0.4131], ["Hf", 0.1174, 0.6449, 0.3928], ["Sc", 0.9423, 0.1091, 0.2698], ["O", 0.2168, 0.8204, 0.762], ["Hf", 0.6073, 0.5587, 0.0686], ["Sc", 0.8399, 0.8252, 0.2682], ["O", 0.8884, 0.7129, 0.1254], ["Hf", 0.3489, 0.1824, 0.7695], ["Sc", 0.1658, 0.4158, 0.84], ["Sc", 0.2345, 0.8599, 0.9532], ["O", 0.8847, 0.9645, 0.1442], ["O", 0.0249, 0.4713, 0.0867], ["O", 0.7514, 0.1283, 0.2398], ["Sc", 0.8518, 0.6876, 0.552], ["O", 0.5758, 0.9668, 0.0888], ["O", 0.6792, 0.4449, 0.75], ["O", 0.7721, 0.0537, 0.753], ["O", 0.4349, 0.8236, 0.5504], ["Sc", 0.5532, 0.2856, 0.4949], ["Hf", 0.6629, 0.5439, 0.4128], ["O", 0.1082, 0.9511, 0.0678], ["Sc", 0.0565, 0.6859, 0.7771], ["O", 0.6921, 0.1912, 0.5841], ["O", 0.5537, 0.1903, 0.8339], ["O", 0.387, 0.9595, 0.321], ["Sc", 0.6355, 0.6156, 0.7463], ["Hf", 0.3945, 0.1496, 0.2579], ["O", 0.6598, 0.8971, 0.3272], ["Hf", 0.3786, 0.5855, 0.3337], ["Sc", 0.6981, 0.2987, 0.2101], ["Sc", 0.8689, 0.1732, 0.6464], ["Sc", 0.7388, 0.0458, 0.0721], ["O", 0.1058, 0.0337, 0.3378], ["Hf", 0.3841, 0.3715, 0.0634], ["O", 0.4124, 0.8351, 0.9159], ["O", 0.217, 0.042, 0.8745], ["Sc", 0.8706, 0.4518, 0.7201], ["Sc", 0.5168, 0.8576, 0.229], ["Hf", 0.5976, 0.0695, 0.6977], ["O", 0.0854, 0.267, 0.9135], ["Sc", 0.0294, 0.9138, 0.4647], ["O", 0.3236, 0.2409, 0.9454], ["O", 0.0905, 0.7231, 0.9537], ["O", 0.0535, 0.799, 0.3058], ["O", 0.2575, 0.5504, 0.4788], ["O", 0.0764, 0.2952, 0.3887], ["O", 0.259, 0.488, 0.9816], ["O", 0.4446, 0.5166, 0.1728], ["O", 0.2635, 0.77, 0.1137], ["O", 0.4067, 0.0065, 0.715], ["O", 0.2073, 0.5355, 0.2463], ["O", 0.0301, 0.2042, 0.1285], ["O", 0.8514, 0.6667, 0.7348], ["O", 0.0337, 0.7277, 0.5406], ["O", 0.7012, 0.3608, 0.3975], ["O", 0.821, 0.5044, 0.5301], ["Sc", 0.404, 0.8173, 0.7301], ["O", 0.8791, 0.3466, 0.2367], ["O", 0.7773, 0.8521, 0.5769], ["Sc", 0.3864, 0.007, 0.5152], ["Sc", 0.8081, 0.8776, 0.7592], ["O", 0.7824, 0.6885, 0.3764], ["O", 0.2039, 0.9589, 0.5432], ["O", 0.5293, 0.6915, 0.3563], ["O", 0.8431, 0.2959, 0.821], ["O", 0.3006, 0.0436, 0.1355], ["O", 0.53, 0.4275, 0.9619], ["O", 0.4525, 0.6302, 0.7243], ["O", 0.4586, 0.1934, 0.6162], ["O", 0.563, 0.7314, 0.1122], ["O", 0.8786, 0.9617, 0.3818], ["O", 0.9877, 0.5241, 0.341], ["Hf", 0.5889, 0.8333, 0.9559], ["Sc", 0.1473, 0.1583, 0.4867], ["O", 0.6053, 0.8659, 0.7646], ["O", 0.7528, 0.2219, 0.0271], ["O", 0.6465, 0.6613, 0.9185], ["O", 0.261, 0.2772, 0.1753], ["Hf", 0.2136, 0.897, 0.2371], ["O", 0.7657, 0.4535, 0.0237], ["Hf", 0.9017, 0.3639, 0.4313], ["Hf", 0.1766, 0.1421, 0.031], ["Sc", 0.0998, 0.3698, 0.2281], ["Hf", 0.6693, 0.3211, 0.8895], ["O", 0.8734, 0.1803, 0.44], ["O", 0.2749, 0.7418, 0.3444], ["O", 0.7724, 0.8945, 0.9486], ["O", 0.0054, 0.5014, 0.8288], ["Hf", 0.6076, 0.8141, 0.4919], ["O", 0.6467, 0.6512, 0.5681], ["O", 0.1981, 0.1599, 0.6693], ["Sc", 0.9514, 0.8494, 0.0123], ["Sc", 0.9314, 0.3235, 0.9944], ["O", 0.3118, 0.1697, 0.4179]]}, "structure_after_r2scan": {"lattice_angstrom": [[10.875, -0.105, -0.051], [-0.105, 11.0, -0.042], [-0.051, -0.042, 11.212]], "sites_fractional": [["Hf", 0.3343, 0.5165, 0.637], ["O", 0.9941, 0.0384, 0.6059], ["O", 0.9912, 0.8827, 0.8088], ["Hf", 0.1365, 0.9808, 0.7154], ["Sc", 0.1711, 0.6063, 0.0766], ["O", 0.9578, 0.3336, 0.6089], ["O", 0.5885, 0.9921, 0.5326], ["Sc", 0.8792, 0.5367, 0.1752], ["O", 0.5443, 0.1544, 0.3708], ["O", 0.3197, 0.3656, 0.7315], ["O", 0.6939, 0.5173, 0.2308], ["O", 0.4827, 0.4668, 0.4559], ["O", 0.5065, 0.269, 0.1672], ["O", 0.1914, 0.5691, 0.7206], ["Sc", 0.7137, 0.0727, 0.4094], ["Hf", 0.1163, 0.6494, 0.3913], ["Sc", 0.9416, 0.1095, 0.2679], ["O", 0.2173, 0.8184, 0.7619], ["Hf", 0.6088, 0.5585, 0.0736], ["Sc", 0.833, 0.8258, 0.2669], ["O", 0.8838, 0.7133, 0.126], ["Hf", 0.3502, 0.1819, 0.773], ["Sc", 0.1675, 0.4156, 0.8396], ["Sc", 0.2369, 0.8608, 0.9519], ["O", 0.8825, 0.9645, 0.1452], ["O", 0.0265, 0.4709, 0.0877], ["O", 0.7476, 0.1302, 0.2385], ["Sc", 0.8534, 0.6865, 0.5523], ["O", 0.5739, 0.9636, 0.088], ["O", 0.68, 0.4516, 0.7566], ["O", 0.7704, 0.0538, 0.7477], ["O", 0.435, 0.8235, 0.5491], ["Sc", 0.5481, 0.2847, 0.491], ["Hf", 0.6626, 0.5419, 0.4121], ["O", 0.1071, 0.9514, 0.0645], ["Sc", 0.0562, 0.6841, 0.7825], ["O", 0.6922, 0.2019, 0.5845], ["O", 0.5523, 0.1955, 0.8314], ["O", 0.3823, 0.9612, 0.3208], ["Sc", 0.6341, 0.6252, 0.7467], ["Hf", 0.3903, 0.1516, 0.2606], ["O", 0.6545, 0.8983, 0.3276], ["Hf", 0.3765, 0.5834, 0.3344], ["Sc", 0.7026, 0.303, 0.204], ["Sc", 0.8713, 0.1739, 0.6443], ["Sc", 0.7368, 0.0473, 0.0725], ["O", 0.1056, 0.0377, 0.3391], ["Hf", 0.3831, 0.3707, 0.0669], ["O", 0.4148, 0.8329, 0.913], ["O", 0.2189, 0.0411, 0.873], ["Sc", 0.8691, 0.4525, 0.72], ["Sc", 0.5115, 0.8572, 0.2262], ["Hf", 0.5976, 0.0813, 0.6921], ["O", 0.0871, 0.2652, 0.9135], ["Sc", 0.0266, 0.9162, 0.4636], ["O", 0.3271, 0.2395, 0.9478], ["O", 0.0919, 0.7221, 0.9562], ["O", 0.0518, 0.8017, 0.3038], ["O", 0.2543, 0.5541, 0.4778], ["O", 0.0798, 0.3017, 0.3915], ["O", 0.2609, 0.4876, 0.9822], ["O", 0.4432, 0.5195, 0.1732], ["O", 0.2687, 0.7751, 0.1134], ["O", 0.4134, 0.0054, 0.7156], ["O", 0.2046, 0.5358, 0.2459], ["O", 0.0275, 0.2013, 0.1249], ["O", 0.8568, 0.6664, 0.7331], ["O", 0.0352, 0.7327, 0.5349], ["O", 0.6998, 0.3578, 0.3929], ["O", 0.8195, 0.5028, 0.5295], ["Sc", 0.4073, 0.8149, 0.7284], ["O", 0.8855, 0.3428, 0.2399], ["O", 0.7823, 0.8509, 0.577], ["Sc", 0.3888, 0.0066, 0.5118], ["Sc", 0.8089, 0.8783, 0.7564], ["O", 0.7796, 0.6938, 0.381], ["O", 0.2051, 0.9607, 0.5426], ["O", 0.5289, 0.6894, 0.3561], ["O", 0.8431, 0.2974, 0.8203], ["O", 0.3008, 0.0449, 0.1353], ["O", 0.5305, 0.4237, 0.9689], ["O", 0.4486, 0.6272, 0.7198], ["O", 0.456, 0.1937, 0.6147], ["O", 0.573, 0.7324, 0.1159], ["O", 0.8755, 0.9632, 0.3783], ["O", 0.9825, 0.5278, 0.3413], ["Hf", 0.5921, 0.8264, 0.9571], ["Sc", 0.1477, 0.1633, 0.4886], ["O", 0.6112, 0.8338, 0.7656], ["O", 0.7531, 0.2222, 0.0243], ["O", 0.6451, 0.6531, 0.9229], ["O", 0.258, 0.2765, 0.1745], ["Hf", 0.2115, 0.8975, 0.2361], ["O", 0.7674, 0.4509, 0.0305], ["Hf", 0.9018, 0.3643, 0.4324], ["Hf", 0.176, 0.1404, 0.0299], ["Sc", 0.0973, 0.3676, 0.2288], ["Hf", 0.6696, 0.3265, 0.8899], ["O", 0.8754, 0.1795, 0.4412], ["O", 0.2763, 0.7423, 0.3397], ["O", 0.7726, 0.8989, 0.9463], ["O", 0.0045, 0.4993, 0.8348], ["Hf", 0.6097, 0.8116, 0.4907], ["O", 0.6465, 0.6481, 0.5671], ["O", 0.1982, 0.1583, 0.6705], ["Sc", 0.9494, 0.8495, 0.0137], ["Sc", 0.9336, 0.3235, 0.9909], ["O", 0.3119, 0.1774, 0.4192]]}, "notes_on_the_results": {"known_limit": "Against 12 measured cases on GaN and SiC, ten of this method's conduction edges were within about 0.8 eV, as often high as low. MgO's was about 3 eV too low, and that of an oxide of Al and Ti 1.5 eV too high. So a change in the barrier for electrons between insulators was no better than predicting none. "}, "run_times": ["r²SCAN and HSE06 on the channel's crystal in our DFT code (4 atoms): 11 s on 16 vCPUs (Intel Xeon).", "melt, quench and vibrations of the glass with PET-MAD, 6 runs (108 atoms): 1,511 to 1,806 s each on 4 vCPUs (AMD EPYC).", "r²SCAN relaxation of the glass in our DFT code, 6 runs (108 atoms): 99 to 429 s each on 16 vCPUs (AMD EPYC).", "levels of the glass in our DFT code, once with HSE06 and twice with dielectric-dependent PBE0, 6 runs (108 atoms): 391 to 631 s each on 16 vCPUs (AMD EPYC).", "melt and quench of the insulator on the channel with PET-MAD, 10 runs (285 atoms): 765 to 2,555 s each on 16 vCPUs (AMD EPYC, Intel Xeon).", "r²SCAN relaxation of the stack in our DFT code, 10 runs (375 atoms): 381 to 980 s each on 16 vCPUs (AMD EPYC, Intel Xeon)."]}